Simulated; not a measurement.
{"formula": "Mg2FeAsO6", "space_group": "R3", "property": "magnetic ground state among collinear orders", "method": {"name": "r²SCAN+U (U = 2.5 eV on Fe)", "program": "dft", "known_error": "On oxides and halides with a U in our tests, it told rightly whether a magnet has a net moment or is an antiferromagnet in 158 of 184, missed measured ordered moments by 0.3 μB on average, and gave an order to 10 of 11 that really have none. Its competing phases and elements may have used one too. Put on one zero, their energies agreed within 0.13 meV per atom in nine of ten, but about one magnetic run in fifty ended in another state."}, "notes": ["The moments are spins alone, and a site's is that within a sphere whose radius is about 0.4 of its atom's shortest bond.", "A label such as O1 counts that element's sites, in the structure's order.", "In our tests on oxides, the gap in r²SCAN with a U missed measured ones by 0.5 eV on average, and was about as often too wide as too narrow."], "caution": "Some of these results are doubtful; see the notes after them.", "structure": {"cell": {"a": 5.029, "c": 13.403}, "sites": [["Mg", "3a", 0, 0, 0], ["Mg", "3a", 0, 0, 0.493], ["Fe", "3a", 0, 0, 0.2126], ["As", "3a", 0, 0, 0.7026], ["O", "9b", 0.0042, 0.3775, 0.4366], ["O", "9b", 0.0551, 0.6867, 0.2775]], "relaxed_in": "r²SCAN+U (U = 2.5 eV on Fe)", "starting_structure": "a calculated one from the Alexandria database"}, "values": {"magnetic_order": "antiferromagnetic", "kind_of_order_is_decided_in_this_method": true, "net_moment_μB_per_formula_unit": 0.0, "site_moments_μB": {"Fe": [3.93, -3.93], "O1": [0.05, -0.05], "O2": [0.12, -0.12]}, "list_of_orders": [{"order": "the ground state's order (spins opposed in 2/3 of the Fe–Fe pairs at 5.03 Å and 2/3 at 5.33 Å)", "energy_meV_per_magnetic_atom": -9.0}, {"order": "spins opposed in none of the Fe–Fe pairs at 5.03 Å and all at 5.33 Å", "energy_meV_per_magnetic_atom": -7.3}, {"order": "spins opposed in 2/3 of the Fe–Fe pairs at 5.03 Å and 1/3 at 5.33 Å", "energy_meV_per_magnetic_atom": -6.1}, {"order": "parallel spins", "energy_meV_per_magnetic_atom": 0}]}, "ground_state": {"method": "r²SCAN+U", "program": "dft", "energy_above_hull_meV_per_atom": 80}, "notes_on_the_results": {"notes": ["By their coarse meshes of k-points, the list's energies can be several meV off.", "Spins are opposed in 2/3 of the Fe–Fe pairs at 5.03 Å and in 2/3 at 5.33 Å. The spins form alternating (012) layers, 3.7 Å apart.", "This is the lowest state found from five collinear starts. The list's distances and energies, per Fe, are from rougher runs with fewer k-points, on the structure relaxed from parallel spins. With the full k-points, and relaxed only where that promised a gain, this state lies 9.0 meV per Fe below parallel spins. Relaxing this order promised next to no gain, so its structure is the one to which the parallel start relaxed. The list leaves out the state without moments, which lies at +2881."]}}